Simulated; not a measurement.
{"formula": "CsCl", "space_group": "Pm-3m", "property": "sound speeds, the Debye temperature, and rough estimates of the thermal conductivity", "method": {"name": "Christoffel's equation for sound, starting from the crystal as relaxed in MS2", "program": "VASP 6.6.1", "run_in": "MS2", "by_quantity": ["Debye temperature, longitudinal speed of sound, transverse speed of sound: MS2, from the elastic constants"], "in_general": "The elastic constants, from strained cells in the ground state's own method, give the speeds and the Debye temperature. Cahill's model gives the conductivity of a glass, and Slack's formula a rough one for the crystal, with no scattering calculated and the anharmonicity guessed from Poisson's ratio. In our test on 51 measured crystals, with r²SCAN's elastic constants, Slack's was typically off by a factor of 2.6, either way. The ground state's own program gives the stresses. Our own scripts fit the elastic constants to them, and apply the published formulas."}, "structure": {"cell": {"a": 4.141}, "sites": [["Cs", "1a", 0, 0, 0], ["Cl", "1b", 0.5, 0.5, 0.5]], "relaxed_in": "MS2", "starting_structure": "a measured one from the Crystallography Open Database"}, "values": {"longitudinal_sound_speed_of_a_polycrystal_in_km/s": 2.79, "shear_sound_speed_of_a_polycrystal_in_km/s": 1.6, "Debye_mean_of_the_sound_speeds_in_km/s": 1.76, "highest_sound_speed_in_any_direction_in_km/s": 3.03, "lowest_sound_speed_in_any_direction_in_km/s": 1.43, "acoustic_impedance_of_a_polycrystal_in_MRayl": 11.0, "Debye_temperature_from_the_elastic_constants_in_K": 160, "least_lattice_thermal_conductivity_at_300_K_by_Cahill's_model_in_W/(m_K)": 0.3, "lattice_thermal_conductivity_at_300_K_by_Slack's_formula_in_W/(m_K)": 3.2}, "notes_on_the_results": {"notes": ["Sound, from the elastic constants by VASP's MS2: in a polycrystal 2.79 km/s lengthwise and 1.60 in shear, from a bulk modulus of 17.3 GPa, a shear modulus of 10.1 GPa and a density of 3.94 g/cm³. Its acoustic impedance is 11.0 MRayl.", "The three waves' speeds in km/s are 3.03, 1.43 and 1.43 along a. Over all directions they range from 1.43 to 3.03.", "Debye temperature: 160 K, from a mean speed of 1.76 km/s, which is over the single crystal's directions and weights the slowest waves most.", "Cahill's model gives 0.30 W/(m K) at 300 K for the conductivity that its lattice would have as a glass, which is roughly the least that it could have.", "Slack's formula gives 3.2 W/(m K) at 300 K, for 2 atoms in the primitive cell and a Grüneisen parameter of 1.53, which is only guessed from Poisson's ratio, 0.26. No scattering of phonons was calculated."]}, "run_times": {"this_calculation": ["The learned potential PET-OMat, finite-difference Hessian to precondition DFT's relaxation, 2 runs (2 atoms): 1 s each on 4 vCPUs (AMD EPYC).", "VASP, MS2 relaxation in a fixed cell for the elastic constants, 2 runs (2 atoms, 256 k-points, 1 step): 29 to 40 s each on 4 vCPUs (AMD EPYC).", "Together these used 4.7 vCPU-minutes."]}}